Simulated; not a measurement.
{"formula": "Y4Cu2AgAl", "space_group": "R-3m", "property": "Bader charges", "method": {"name": "r²SCAN, with Bader's analysis of the density", "program": "our DFT code", "known_error": "In our tests on over 100 crystals, our DFT code's and VASP's mean charges of an element differed by 0.01 e in the median, and by about 0.3 e at most, in perchlorates, where our DFT code's match a calculation with all the electrons."}, "notes": ["A Bader charge is not an oxidation state: in a salt it's usually smaller, and in an alloy it also counts how the atoms share the space.", "Our own script averages the atoms' charges, and gives any maximum of the density on a bond between two like atoms of a non-metal or metalloid to those atoms.", "Electrons between the atoms, as in an electride, count as an atom's unless the density has a maximum there."], "values": {"mean_charges_e": {"Y": 1.51, "Cu": -1.4, "Ag": -1.74, "Al": -1.49}, "mean_basin_volumes_Å3": {"Y": 17.2, "Cu": 25.5, "Ag": 30.6, "Al": 29.2}}, "structure": {"cell": {"a": 5.012, "c": 24.726}, "sites": [["Y", "6c", 0, 0, 0.1239], ["Y", "6c", 0, 0, 0.3747], ["Cu", "6c", 0, 0, 0.2446], ["Ag", "3a", 0, 0, 0], ["Al", "3b", 0, 0, 0.5]], "relaxed_in": "r²SCAN", "starting_structure": "a calculated one from the Alexandria database"}, "ground_state": {"method": "r²SCAN", "program": "our DFT code", "energy_above_hull_meV_per_atom": 42, "magnetic_order": "none"}, "run_times": {"this_property": ["Our DFT code, r²SCAN single point with Bader charges (8 atoms, 500 k-points): 16 s on 4 vCPUs (AMD EPYC)."]}}